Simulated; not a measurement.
{"film": "Mo", "face": "Mo(111)", "precursor": "Mo(C6H6)2", "co_reactants": ["O3"], "abbreviations": {"C6H6": "benzene, C6H6"}, "about": "A calculated cycle of thermal atomic layer deposition (ALD), in growth on one face of the film itself, so it says nothing of nucleation on another material. Its values are calculated, and use a measurement only where they say so. The precursor and the process may never have been tried, and volatility wasn't calculated. * marks an adsorbed species, (g) a gas and (s) a solid. Formulas show which atoms are joined, and no multiple bonds.", "caveat": "In rev-vdW-DF2's tests of this slab with Cl, CO and an adatom, a finer k-mesh than the energies' moved an energy of adsorption by up to 0.03 eV (1.5%), a wider cell (where the site was the same) by 0.010 eV (0.6%), and more held layers by 0.06 eV (3.7%), where the percentages are of those energies' mean size.", "series": ["Thermal ALD on Mo(111) with O3, in which the metal's precursor changes", "Thermal ALD on Mo(111) from Mo(C6H6)2, in which the co-reactant changes", "Thermal ALD from Mo(C6H6)2 and O3, in which the film or its face changes"], "conditions": "Mo(C6H6)2 at 10 Pa for 2 s, then O3 at 100 Pa for 10 s, each followed by 5 s in vacuum.", "method": {"slab": "The slab was cut from the crystal at rev-vdW-DF2's lattice (a = 3.149 Å), and is 9.7 Å thick, with its lowest 50% of atoms held. In rev-vdW-DF2 its surface energy is 8% above that of the lowest face that was tried, (110).", "dft": "Plane-wave PAW DFT in our DFT code. Each adsorbed fragment and each step was calculated alone on a slab about 11 to 14 Å wide. Learned potentials proposed poses and paths, and rev-vdW-DF2 gave the structures and the adsorbates' harmonic vibrations. r²SCAN+rVV10, optB88-vdW and RPBE are single points on those. optB88-vdW is close kin to rev-vdW-DF2, so their agreement shows little. RPBE has no dispersion, and can leave a molecule unbound on those structures, which acts as a false barrier to its landing, so its kinetics means little for bulky precursors.", "network": "The steps were listed by rule: the loss of each ligand, the scissions of small fragments, chosen transfers of H and of ligands, and the ways to volatile products. A step outside that list may be faster. A metal complex or silane that any of our cycles doses is taken only in the pose in which it lands, even where a step makes it on the face. Some have a form that is lower by 0.2 to about 2 eV, so such a step can be far too slow. A larger ligand breaks down only by the one or two routes that a rough search with the learned potential PET-MAD found easiest, and takes H in one order. That choice matters: for one Ru precursor, adding other cycles' carbon fragments cut the growth 7 to 600 times, and the precursor's own deposition thousands of times.", "rates": "Harmonic transition-state theory, on the adsorbates' own modes less a saddle's lowest, with those under 50 cm⁻¹ raised to that, and ideal gases with their full entropy. There's no tunnelling, and equivalent paths count once. Diffusion and a molecule's landing in its adsorbed state are assumed to have no barrier. An atom joins or leaves a solid, with no barrier, as a bare adatom. On a flat face a lone one usually lies well above the solid, so the last ligand may leave more easily at a real step or island. A metal atom can also do so with one of the face's O, as at a kink, and in a further run with one halogen. Either can give etching, which may or may not be real. Where DFT's layers of a compound film's own elements, or of Al or Zn, gather into islands, atoms also pass straight between those and the solids, which can speed etching as well as growth, though a step's values are a lone adatom's. Other atoms first have to leave theirs.", "simulation": "Our own mean-field rate equations, with 15 sites a nm² and nothing fitted to measurements, ran from the clean face for up to 100 cycles. Residues can go on building up for thousands, so even a growth that isn't marked as still changing may later fall, or stop. By-products never return, one with a metal, Si or B but no C or H leaves no faster than its vapour pressure in that functional allows (where it isn't also a reactant, and the calculated solids and 100 Pa of O2 can make it up; RPBE's is often many powers of ten above the others', and can give false etching), and the face keeps its structure. In a cycle, residues stay on top and block the face, and a solid that their chemical potentials favour is only noted. The precursor was also run by itself, on the steps that all its cycles on this face share, and once more with its metal's carbides, nitrides, oxides and phosphides free to grow and one atomic layer of the film within reach. Any carbon of its own can also become graphite, with no barrier, in a third such run, and in no other. In those three its own O, and its N except on a nitride, are crowded as its other fragments are. No other solid has a surface of its own, so the model can miss the growth of an oxide that ends a real window. The cycles ended sooner only where they repeated exactly, or were very slow to integrate. Any others are marked as still changing if their deposit varied by over 5% plus 0.005 atoms a nm² in the last 30, unless they swing. A swing's mean can depend on the time steps. Bare foreign adatoms that are under 1e-20 a site name no solid, unless the face also holds islands of them, or bare carbon chains.", "crowding": "A fragment's binding weakens as in DFT's layers of it, or of one with the same two or more atoms other than H, and steeply beyond the densest, which a small cell can make too sharp for a large ligand. Any other, and NH3, is raised by the layer's spreading pressure times its van der Waals footprint, and if it's volatile by at most its binding. Any attraction in DFT's layers is left out, unless single atoms gather into islands. A gas with a calculated vapour pressure counts as volatile above 1e-4 Pa, a sharp switch that can itself start or stop the growth. Only this cycle's own layers lend their curves, so another cycle on this face may crowd the same fragment differently. A molecule that may lie on top of the layer takes almost no room, so one that evaporates slowly can pile up past a layer. A metal complex's saddle is raised as its reactants are, and any other by the mean of its two sides. There are no hydrogen bonds between unlike species, so NH3 and H2O are hindered too much. In 5678 of our rev-vdW-DF2 calculations of a fragment or a saddle in a layer of another, made after this rule was chosen, the mean rise was 0.52 eV, and 0.80 eV by this rule, whose mean error was 0.50 eV (77% of the rises' mean size). 40% of those layers were of O, CO, Cl or F, and 75% on pure metals. A full layer can jam, since a step's products need their whole size in it, which can give a false lack of growth. Growth can be very sensitive to those sizes: making one residue 7% smaller cut one cycle's a hundredfold, and giving fragments that differ only in H their own sizes, in place of one, moved some onsets by over 200 K, in several functionals alike. The model also assumes that H crowds only H, that bare metal atoms crowd only each other, that a co-reactant's own O, N, halogen, Si, B, Al or Zn species crowd only each other (but for O beside a halide or oxide precursor), and that all the rest crowd each other. In DFT's layers those groups do crowd each other. The assumption stands in for a real layer's defects and for reactions on top of it, so the groups' amounts can add up to more than a real face holds. One further run has a single group. Where a layer was calculated in two cells, and its lone fragment binds more strongly in the wider one than in the narrower, that gain is left out, as is any smaller repulsion. Here an adsorbed metal atom with two or more O and nothing else is crowded as those O are, since by its footprint it would take the place of a layer of O. DFT's few cells of such oxides among O crowd them less than that, so their escape may be underestimated."}, "checks_against_measurements": ["This model missed our pass mark against published processes (70% of each outcome right, and temperatures within 50 K, better than guessing their median and 75% in order). So did an earlier version, whose cases guided its changes. It ran at its own doses, on flat faces, and is fitted to no case, but wasn't built blind to any. Growth counted, self-limited or not, at any temperature that the paper tried, unless one foreign solid stayed favoured. The figures are rev-vdW-DF2's. Its new cases are too few for a pass. Of 6 processes that grew the metal, it grew it in 3, but all of those are just old cases with one more dose. In 6 that grew an oxide or a nitride, it grew no metal, but nothing else either. For 7 precursors, its temperatures of decomposition were a mean 219 K from the published ones (42% of the absolute temperature; +162 K with its sign), or 120 K (23%; +40 K) if their carbon can become graphite, against 85 K for guessing their median. Many of the published ones are only upper bounds, and one is disputed. On the old cases, which are no test of the changes, it grew the metal in 19 of the 24 that did (RPBE in 4, and rev-vdW-DF2 in 2 if every adsorbate crowds every other), and wrongly in 3 of the 11 that didn't. It was off by 78 K (16%; +58 K) in 18 lowest reported temperatures of growth, against 47 K for guessing, and by 267 K (50%; +255 K) in 8 of decomposition, or 126 K (24%; +37 K) with graphite, against 86 K. Temperatures outside 50 to 650 °C count as those ends, and without graphite 9 of the 15 precursors didn't decompose below 650 °C. Most of the processes that grew the metal burn the ligands of Ru, Rh or Ir, and none confirms the model's growth from a chloride, or of a silicide or an aluminide.", "The model also missed our pass mark on published processes for Co, Cu, Ni, Pt, W and four nitrides, with no silicide or aluminide among them. They were listed beforehand, but the model was then changed after runs on closely related cycles, and a few weren't calculated. In rev-vdW-DF2 it grew the metal in 13 of 15 that did (7 if every adsorbate crowds every other, and 4 in RPBE), though two of those were only a Cu precursor's own decomposition. The count stayed at 13 until more of nitrogen's steps were added, which made it 14, but that came after these results had been seen, so the gain is no test. It grew the metal in just 2 of 12 more that had been set aside as poorer tests. It grew a conducting nitride in 2 of 10 that did, and only from 450 °C. Of 28 that gave an oxide, another nitride or nothing, it wrongly grew the conductor in 11 (4 with that crowding), and nothing in 14. With O₂ or O₃ as the only co-reactant, all 12 processes of Co, Cu, Ni and W really gave oxides, but it gave the metal in 7. It was off by a mean 122 K (23% of the absolute temperature; +89 K with its sign) in 11 lowest reported temperatures of growth, most of all on the nitrides, against 79 K for guessing their median. In 11 temperatures of decomposition, many only bounds and none on Cu or Ni, it was off by 264 K (51%; +264 K), or 135 K (26%; +84 K) with graphite, against 66 K. Those figures count as 650 °C the 2 that didn't grow below that, and the 7 that didn't decompose (1 with graphite).", "Against the tabulated enthalpies of 26 whole reactions of 12 precursors (halides, carbonyls and RuO₄), for each molecule of precursor, the mean absolute error was 1.57 eV (47% of the mean size) in rev-vdW-DF2, 1.59 (47%) in r²SCAN+rVV10, 1.94 (57%) in optB88-vdW and 1.76 (52%) in RPBE. Every one was too far uphill in every method, so the methods' spread doesn't show this error. VASP repeated three of them in all but RPBE, and was a further 0.05 to 0.36 eV uphill (2% to 13% of the error). In rev-vdW-DF2, 93 differences between them of over 0.3 eV (5.1 on average) were 15% off, and 95% had the right sign. So rev-vdW-DF2 missed our pass mark (0.5 eV and 15%). For 3 that burn two precursors' ligands, the mean absolute error was 5.53 eV (8.9% of the mean size) in rev-vdW-DF2, 4.46 (7.1%) in r²SCAN+rVV10, 5.67 (9.1%) in optB88-vdW and 4.88 (7.8%) in RPBE. So rev-vdW-DF2 missed our pass mark (the same).", "Against 15 barriers of small molecules on Ru, Rh, Ir and NiAl, derived from measurements (three are those of functionals that match molecular beams, one of them RPBE), the mean absolute error was 0.41 eV (46% of the mean size) in rev-vdW-DF2, 0.50 (55%) in r²SCAN+rVV10, 0.35 (39%) in optB88-vdW and 0.16 (18%) in RPBE. On average rev-vdW-DF2 put the 7 from the gas 0.56 eV (77%) too low, the 5 splittings on the surface 0.29 eV (31%) too low and the 3 recombinations 0.28 eV (22%) too high. In rev-vdW-DF2, 29 differences between them of over 0.2 eV (0.87 on average) were 58% off, and 86% had the right sign. So rev-vdW-DF2 missed our pass mark (0.2 eV and 25%, with differences under 50% off and 85% right in sign). RPBE met it. Trends between faces are barely tested. No measured case had a halogen, a precursor or a large ligand, or was on Mo or a silicide.", "Against 9 binding energies of H, O and small molecules on Ru, Rh and Ir, derived from measurements, the mean absolute error was 0.33 eV (29% of the mean size) in rev-vdW-DF2, 0.49 (43%) in r²SCAN+rVV10, 0.33 (29%) in optB88-vdW and 0.29 (25%) in RPBE. In rev-vdW-DF2, all of them were too strong. RPBE's error is mostly that of NH₃ and two alkanes, which it binds too weakly or not at all. In rev-vdW-DF2, 7 differences between them of over 0.2 eV (0.61 on average) were 25% off, and 100% had the right sign. So rev-vdW-DF2 missed our pass mark (0.2 eV and 25%, with differences under 50% off and 85% right in sign). Trends between faces are barely tested. No measured case had a halogen, a precursor or a large ligand, or was on Mo or a compound."], "this_network": {"fragments": 68, "steps": {"with a saddle": 118, "with no saddle on their lowest proposed path": 2, "with an estimated top": 2, "dropped, since a fragment of theirs falls apart by itself": 2}, "layers": 11}, "how_steps_are_given": "Each functional's list is the reaction energy and the barrier (electronic, in eV), and log10 of the rate constant per second at 200, 300 and 400 °C. All are for the bare face, and count from reactants that lie apart, so crowding changes them. A rate is the constant times each reactant's coverage, and a landing's is for one site at its dose's pressure. The bonds and the prefactor are rev-vdW-DF2's, and the prefactor goes with the electronic barrier at 300 °C. The lists of fastest steps rank only scissions, chosen transfers and desorption, and not additions or most other reverse steps, which may be faster.", "cycle": {"simulation": "rev-vdW-DF2's at 350 °C", "outcome": "self-limited growth", "its last cycle's balance for each Mo atom, to two figures, without traces but with side reactions, which an endless supply of gas can make huge": "Mo(C6H6)2(g) + 9.5e+06 O3(g) → Mo(s) + 11 CO2(g) + CO(g) + 5.9 H2(g) + 1.4e+07 O2(g)", "doubt": "For its gases to leave at 350 °C, the model's crowding has to weaken their binding: O2's by at least 5.3 eV. On a real face they may stay, or react in another way.", "route": "One closed route along that cycle's net flows, for one unit of Mo. Others run beside it, so its net reaction needn't be the balance.", "net": {"reaction": "Mo(C6H6)2(g) + 8 O3(g) → Mo(s) + 12 CO2(g) + 6 H2(g)", "electronic energy, and free energy at 200, 300 and 400 °C with each gas at 1 bar, in eV": {"rev-vdW-DF2": [-59.11, -65.29, -66.45, -67.61], "r²SCAN+rVV10": [-62.16, -68.34, -69.5, -70.66], "optB88-vdW": [-59.82, -66.01, -67.16, -68.33], "RPBE": [-60.1, -66.29, -67.45, -68.61]}, "agreement": "The functionals agree on the sign at 300 °C, where they differ by up to 3.05 eV, or 5% of its mean size.", "by_other_methods": {"about": "Enthalpy at 298 K, partly from measurement. The gases and the solid's free atoms are in each method, in Gaussians, with rev-vdW-DF2's vibrations. The atoms condense by their elements' measured enthalpies of sublimation (CRC Handbook, 2000), and a compound forms from its elements in rev-vdW-DF2. It has no spin–orbit coupling, whose lowering of a heavy atom would put deposition further downhill. No rate or simulation uses it. Against the tabulated enthalpies of 12 reductions of gaseous halides and oxides by H₂, the mean absolute error was 0.46 eV (20% of the mean size) in ωB97M-V, 0.55 (23%) in ωB97M(2) and 0.35 (15%) in CCSD(T). So ωB97M-V missed our pass mark (0.5 eV and 15%). On the 26 reactions by which the slabs' methods were checked, the mean absolute error was 0.72 eV (21% of the mean size) in ωB97M-V, 0.85 (25%) in ωB97M(2) and 0.32 (9.4%) in CCSD(T). On the 3 that burn ligands, the mean absolute error was 1.68 eV (2.7% of the mean size) in ωB97M-V, 1.68 (2.7%) in ωB97M(2) and 0.32 (2.1%) in CCSD(T) (on the 1 that gave a value). No scored case had Rh or Ir.", "enthalpy_at_25_°C_eV": {"CCSD(T)": -64.43, "ωB97M-V": -66.6, "ωB97M(2)": -65.91}}}, "doses": [{"dose": "Mo(C6H6)2", "sum": "Mo(C6H6)2(g) → Mo(s) + 6 H2(g) + 6 C2*", "steps": [{"step": "Mo(C6H6)2(g) → Mo(C6H6)2*", "rev-vdW-DF2": [-1.42, 0.0, 3.7, 3.7, 3.6], "r²SCAN+rVV10": [-1.73, 0.0, 3.7, 3.7, 3.6], "optB88-vdW": [-1.37, 0.0, 3.7, 3.7, 3.6], "RPBE": [0.3, 0.3, -2.8, -2.2, -1.8]}, {"step": "Mo(C6H6)2* → Mo(cyclo[CCHCHCHCHCH])(C6H6)* + H*", "rev-vdW-DF2": [-3.91, 0.54, 8.9, 9.8, 10.3], "r²SCAN+rVV10": [-4.18, 0.61, 8.2, 9.1, 9.8], "optB88-vdW": [-3.75, 0.56, 8.7, 9.6, 10.2], "RPBE": [-2.92, 0.63, 8.0, 9.0, 9.7], "bonds_at_the_saddle": "C–H 1.66 Å", "log10_prefactor": 14.5}, {"step": "Mo(cyclo[CCHCHCHCHCH])(C6H6)* → Mo(C6H6)* + cyclo[CCHCHCHCHCH]*", "rev-vdW-DF2": [-0.22, 0.19, 11.1, 11.4, 11.5], "r²SCAN+rVV10": [-0.32, 0.11, 11.9, 12.0, 12.1], "optB88-vdW": [-0.17, 0.35, 9.5, 10.0, 10.4], "RPBE": [-0.56, 0.38, 9.1, 9.7, 10.1], "bonds_at_the_saddle": "Mo–C 3.35 Å", "log10_prefactor": 13.0}, {"step": "Mo(C6H6)* → Mo(cyclo[CCHCHCHCHCH])* + H*", "rev-vdW-DF2": [-0.16, 0.82, 5.8, 6.9, 7.8], "r²SCAN+rVV10": [-0.26, 0.86, 5.3, 6.6, 7.5], "optB88-vdW": [-0.06, 0.94, 4.6, 5.9, 6.9], "RPBE": [0.25, 1.28, 0.9, 2.9, 4.3], "bonds_at_the_saddle": "C–H 1.74 Å", "log10_prefactor": 14.1}, {"step": "Mo(cyclo[CCHCHCHCHCH])* → Mo* + cyclo[CCHCHCHCHCH]*", "note": "Its lowest proposed path had no saddle. Any further barrier is the height of a pose on that path over the lowest one.", "rev-vdW-DF2": [0.67, 3.1, 5.1, 6.6], "r²SCAN+rVV10": [0.7, 1.19, 2.4, 4.5, 6.1], "optB88-vdW": [0.7, 1.16, 2.6, 4.8, 6.3], "RPBE": [0.77, 1.26, 1.6, 3.9, 5.5], "log10_prefactor": 15.0}, {"step": "cyclo[CCHCHCHCHCH]* → CHCHCHCHCCH*", "times": "2", "rev-vdW-DF2": [-0.45, 0.55, 7.7, 8.7, 9.4], "r²SCAN+rVV10": [-0.5, 0.58, 7.4, 8.4, 9.2], "optB88-vdW": [-0.41, 0.58, 7.4, 8.4, 9.2], "RPBE": [-0.4, 0.6, 7.3, 8.3, 9.1], "bonds_at_the_saddle": "C–C 2.07 Å", "log10_prefactor": 13.6}, {"step": "CHCHCHCHCCH* → CHCCHCHCCH* + H*", "times": "2", "rev-vdW-DF2": [-1.06, 0.15, 13.0, 13.0, 13.0], "r²SCAN+rVV10": [-1.14, 0.17, 12.8, 12.8, 12.8], "optB88-vdW": [-0.9, 0.35, 10.9, 11.2, 11.5], "RPBE": [-0.81, 0.44, 9.9, 10.4, 10.8], "bonds_at_the_saddle": "C–H 1.43 Å", "log10_prefactor": 14.3}, {"step": "CHCCHCHCCH* → CHCCHCHCC* + H*", "times": "2", "rev-vdW-DF2": [-0.26, 0.56, 8.4, 9.2, 9.9], "r²SCAN+rVV10": [-0.31, 0.57, 8.2, 9.1, 9.8], "optB88-vdW": [-0.26, 0.59, 8.0, 8.9, 9.6], "RPBE": [-0.29, 0.56, 8.3, 9.2, 9.8], "bonds_at_the_saddle": "C–H 1.54 Å", "log10_prefactor": 14.1}, {"step": "CHCCHCHCC* → CCCHCHCC* + H*", "times": "2", "rev-vdW-DF2": [-0.22, 0.54, 8.5, 9.3, 10.0], "r²SCAN+rVV10": [-0.27, 0.54, 8.5, 9.4, 10.0], "optB88-vdW": [-0.22, 0.58, 8.1, 9.0, 9.7], "RPBE": [-0.25, 0.55, 8.4, 9.3, 9.9], "bonds_at_the_saddle": "C–H 1.52 Å", "log10_prefactor": 14.1}, {"step": "CCCHCHCC* → CHCHCC* + C2*", "times": "2", "rev-vdW-DF2": [-0.01, 1.27, 0.2, 2.4, 4.1], "r²SCAN+rVV10": [-0.14, 1.25, 0.3, 2.6, 4.2], "optB88-vdW": [0.0, 1.31, -0.3, 2.0, 3.7], "RPBE": [-0.04, 1.34, -0.6, 1.8, 3.5], "bonds_at_the_saddle": "C–C 1.68 Å", "log10_prefactor": 13.6}, {"step": "CHCHCC* → C2H2* + C2*", "times": "2", "rev-vdW-DF2": [-0.66, 0.55, 7.6, 8.5, 9.2], "r²SCAN+rVV10": [-0.75, 0.56, 7.5, 8.5, 9.2], "optB88-vdW": [-0.54, 0.57, 7.4, 8.4, 9.1], "RPBE": [-0.45, 0.58, 7.3, 8.3, 9.0], "bonds_at_the_saddle": "C–C 1.86 Å", "log10_prefactor": 13.4}, {"step": "C2H2* → CHC* + H*", "times": "2", "rev-vdW-DF2": [-0.32, 0.51, 8.8, 9.6, 10.2], "r²SCAN+rVV10": [-0.39, 0.51, 8.8, 9.6, 10.1], "optB88-vdW": [-0.33, 0.54, 8.4, 9.3, 9.9], "RPBE": [-0.34, 0.52, 8.7, 9.5, 10.1], "bonds_at_the_saddle": "C–H 1.56 Å", "log10_prefactor": 14.1}, {"step": "CHC* → C2* + H*", "times": "2", "rev-vdW-DF2": [-0.3, 0.45, 9.4, 10.1, 10.6], "r²SCAN+rVV10": [-0.37, 0.44, 9.4, 10.1, 10.6], "optB88-vdW": [-0.32, 0.48, 9.1, 9.8, 10.3], "RPBE": [-0.32, 0.45, 9.3, 10.0, 10.5], "bonds_at_the_saddle": "C–H 1.50 Å", "log10_prefactor": 14.0}, {"step": "2 H* → H2*", "times": "6", "rev-vdW-DF2": [0.9, 1.0, 2.9, 4.7, 6.0], "r²SCAN+rVV10": [1.05, 1.12, 1.6, 3.7, 5.1], "optB88-vdW": [0.91, 1.03, 2.6, 4.5, 5.8], "RPBE": [0.9, 1.0, 2.9, 4.7, 6.0], "bonds_at_the_saddle": "H–H 1.21 Å", "log10_prefactor": 13.5}, {"step": "H2* → H2(g)", "times": "6", "rev-vdW-DF2": [0.22, 0.22, 12.4, 12.7, 12.9], "r²SCAN+rVV10": [0.3, 0.3, 11.6, 12.0, 12.3], "optB88-vdW": [0.19, 0.19, 12.8, 13.0, 13.1], "RPBE": [0.03, 0.03, 13.0, 13.1, 13.1], "log10_prefactor": 14.7}, {"step": "Mo* → Mo(s)", "reaction_energy_eV": {"rev-vdW-DF2": -0.21, "r²SCAN+rVV10": -0.24, "optB88-vdW": -0.19, "RPBE": -0.17}}]}, {"dose": "O3", "sum": "8 O3(g) + 6 C2* → 12 CO2(g)", "steps": [{"step": "O3(g) → 3 O*", "times": "8", "note": "No minimum was found for O3*, whose pieces stand for it.", "rev-vdW-DF2": [-12.58, 0.0, 5.1, 5.0, 5.0], "r²SCAN+rVV10": [-13.39, 0.0, 5.1, 5.0, 5.0], "optB88-vdW": [-12.69, 0.0, 5.1, 5.0, 5.0], "RPBE": [-11.01, 0.0, 5.1, 5.0, 5.0]}, {"step": "C2* + O* → CCO*", "times": "6", "rev-vdW-DF2": [1.1, 1.76, -5.7, -2.5, -0.2], "r²SCAN+rVV10": [1.18, 1.82, -6.4, -3.0, -0.7], "optB88-vdW": [1.12, 1.76, -5.7, -2.5, -0.2], "RPBE": [0.87, 1.62, -4.3, -1.2, 0.9], "bonds_at_the_saddle": "C–O 1.70 Å", "log10_prefactor": 13.0}, {"step": "CCO* → CO* + C*", "times": "6", "rev-vdW-DF2": [0.58, 0.72, 5.8, 7.1, 8.0], "r²SCAN+rVV10": [0.63, 0.75, 5.5, 6.9, 7.8], "optB88-vdW": [0.54, 0.69, 6.2, 7.4, 8.3], "RPBE": [0.52, 0.65, 6.6, 7.7, 8.6], "bonds_at_the_saddle": "C–C 2.15 Å", "log10_prefactor": 13.5}, {"step": "C* + O* → CO*", "times": "6", "rev-vdW-DF2": [0.9, 1.55, -2.9, -0.1, 1.9], "r²SCAN+rVV10": [0.99, 1.65, -4.0, -1.0, 1.2], "optB88-vdW": [0.9, 1.55, -3.0, -0.1, 1.9], "RPBE": [0.62, 1.44, -1.8, 0.8, 2.7], "bonds_at_the_saddle": "C–O 1.76 Å", "log10_prefactor": 13.5}, {"step": "CO* + O* → CO2*", "times": "12", "rev-vdW-DF2": [0.59, 1.16, 0.4, 2.6, 4.1], "r²SCAN+rVV10": [0.58, 1.12, 0.9, 2.9, 4.4], "optB88-vdW": [0.52, 1.18, 0.2, 2.4, 4.0], "RPBE": [0.25, 1.17, 0.3, 2.5, 4.0], "bonds_at_the_saddle": "O–C 1.57 Å", "log10_prefactor": 12.8}, {"step": "CO2* → CO2(g)", "times": "12", "rev-vdW-DF2": [2.0, 2.0, -4.9, -1.3, 1.3], "r²SCAN+rVV10": [2.23, 2.23, -7.4, -3.3, -0.4], "optB88-vdW": [2.03, 2.03, -5.2, -1.5, 1.1], "RPBE": [1.29, 1.29, 2.6, 5.0, 6.6], "log10_prefactor": 16.4}]}]}, "competing_reactions": {"fastest_steps_of_each_reactant_and_ligand": {"Mo(C6H6)2*": [{"step": "Mo(C6H6)2* → Mo(cyclo[CCHCHCHCHCH])(C6H6)* + H*", "values": "as above"}, {"step": "Mo(C6H6)2* + O* → Mo(cyclo[CCHCHCHCHCH])(C6H6)* + OH*", "rev-vdW-DF2": [-3.29, 0.87, 4.8, 6.2, 7.2], "r²SCAN+rVV10": [-3.54, 0.88, 4.7, 6.1, 7.1], "optB88-vdW": [-3.15, 0.91, 4.3, 5.8, 6.8], "RPBE": [-2.52, 0.86, 4.8, 6.2, 7.2], "bonds_at_the_saddle": "C–H 1.42 Å, H–O 1.22 Å", "log10_prefactor": 13.8}, {"step": "Mo(C6H6)2* + O* → Mo(C6H6)* + cyclo[CH(O)CHCHCHCHCH]*", "note": "Its top isn't a converged saddle, but is held where a learned potential's was.", "rev-vdW-DF2": [-3.04, 0.81, 3.8, 5.3, 6.3], "r²SCAN+rVV10": [-3.33, 0.85, 3.4, 5.0, 6.0], "optB88-vdW": [-2.92, 0.78, 4.1, 5.6, 6.6], "RPBE": [-2.57, 0.72, 4.7, 6.0, 7.0], "log10_prefactor": 12.4}, {"step": "Mo(C6H6)2* → Mo(C6H6)2(g)", "rev-vdW-DF2": [1.42, 1.42, 1.2, 3.9, 5.7], "r²SCAN+rVV10": [1.73, 1.73, -2.1, 1.1, 3.3], "optB88-vdW": [1.37, 1.37, 1.7, 4.3, 6.0], "RPBE": [-0.3, 0.0, 13.0, 13.1, 13.1], "log10_prefactor": 16.3}], "C6H6*": [{"step": "C6H6* → cyclo[CCHCHCHCHCH]* + H*", "rev-vdW-DF2": [0.07, 1.04, 3.4, 5.2, 6.5], "r²SCAN+rVV10": [-0.01, 1.14, 2.3, 4.3, 5.7], "optB88-vdW": [0.16, 0.98, 4.1, 5.7, 6.9], "RPBE": [0.18, 1.01, 3.7, 5.5, 6.7], "bonds_at_the_saddle": "C–H 1.78 Å", "log10_prefactor": 14.3}, {"step": "C6H6* + O* → cyclo[CCHCHCHCHCH]* + OH*", "rev-vdW-DF2": [0.69, 1.23, 0.8, 2.9, 4.4], "r²SCAN+rVV10": [0.63, 1.29, 0.2, 2.3, 3.9], "optB88-vdW": [0.76, 1.25, 0.5, 2.7, 4.1], "RPBE": [0.58, 1.18, 1.4, 3.3, 4.7], "bonds_at_the_saddle": "C–H 1.44 Å, H–O 1.22 Å", "log10_prefactor": 13.7}, {"step": "C6H6* → C6H6(g)", "rev-vdW-DF2": [1.95, 1.95, -4.7, -1.0, 1.5], "r²SCAN+rVV10": [2.27, 2.27, -8.1, -3.8, -0.8], "optB88-vdW": [1.79, 1.79, -3.0, 0.4, 2.8], "RPBE": [0.43, 0.43, 11.5, 12.4, 13.0], "log10_prefactor": 16.2}]}, "the_precursor_alone": {"about": "One dose and purge of the precursor on the clean face at 400 °C, in rev-vdW-DF2's simulation.", "gases_given_off_less_taken_up_per_nm2": {"H2(g)": 6.0, "Mo(C6H6)2(g)": -1.0}, "left_on_each_nm2": {"C2*": 5.8, "Mo*": 0.97, "CCCHCHCC*": 0.084}, "one_of_its_routes": "Mo(C6H6)2(g) → Mo(s) + 6 H2(g) + 6 C2*", "steps": [{"step": "Mo(C6H6)2(g) → Mo(C6H6)2*", "values": "as above"}, {"step": "Mo(C6H6)2* → Mo(cyclo[CCHCHCHCHCH])(C6H6)* + H*", "values": "as above"}, {"step": "Mo(cyclo[CCHCHCHCHCH])(C6H6)* → Mo(C6H6)* + cyclo[CCHCHCHCHCH]*", "values": "as above"}, {"step": "Mo(C6H6)* → Mo(cyclo[CCHCHCHCHCH])* + H*", "values": "as above"}, {"step": "Mo(cyclo[CCHCHCHCHCH])* → Mo* + cyclo[CCHCHCHCHCH]*", "values": "as above"}, {"step": "cyclo[CCHCHCHCHCH]* → CHCHCHCHCCH*", "times": "2", "values": "as above"}, {"step": "CHCHCHCHCCH* → CHCCHCHCCH* + H*", "times": "2", "values": "as above"}, {"step": "CHCCHCHCCH* → CHCCHCHCC* + H*", "times": "2", "values": "as above"}, {"step": "CHCCHCHCC* → CCCHCHCC* + H*", "times": "2", "values": "as above"}, {"step": "CCCHCHCC* → CHCHCC* + C2*", "times": "2", "values": "as above"}, {"step": "CHCHCC* → C2H2* + C2*", "times": "2", "values": "as above"}, {"step": "C2H2* → CHC* + H*", "times": "2", "values": "as above"}, {"step": "CHC* → C2* + H*", "times": "2", "values": "as above"}, {"step": "2 H* → H2*", "times": "6", "values": "as above"}, {"step": "H2* → H2(g)", "times": "6", "values": "as above"}, {"step": "Mo* → Mo(s)", "values": "as above"}]}, "by_thermodynamics": {"about": "Each reactant's most favourable overall reaction by itself or with the film, whatever its rate, among the calculated solids and this network's gases, by rev-vdW-DF2's free energy at 300 °C.", "Mo(C6H6)2": {"reaction": "23 Mo(s) + Mo(C6H6)2(g) → 12 Mo2C(s) + 6 H2(g)", "electronic energy, and free energy at 200, 300 and 400 °C with each gas at 1 bar, in eV": {"rev-vdW-DF2": [-8.55, -12.9, -13.48, -14.09], "r²SCAN+rVV10": [-7.4, -11.75, -12.33, -12.94], "optB88-vdW": [-7.96, -12.31, -12.89, -13.5], "RPBE": [-5.19, -9.54, -10.11, -10.73]}, "agreement": "The functionals agree on the sign at 300 °C, where they differ by up to 3.37 eV, or 28% of its mean size."}, "O3": {"reaction": "3/2 Mo(s) + O3(g) → 3/2 MoO2(s)", "electronic energy, and free energy at 200, 300 and 400 °C with each gas at 1 bar, in eV": {"rev-vdW-DF2": [-10.72, -9.65, -9.43, -9.23], "r²SCAN+rVV10": [-11.53, -10.45, -10.24, -10.03], "optB88-vdW": [-11.21, -10.13, -9.92, -9.71], "RPBE": [-9.26, -8.18, -7.97, -7.76]}, "agreement": "The functionals agree on the sign at 300 °C, where they differ by up to 2.27 eV, or 24% of its mean size."}}, "decomposition_in_the_gas": {"method": "Single points in Gaussian bases in our DFT code, on PBE0-D3(BJ) structures, for the single steps that a search with the learned potential OrbMol-v2 found likeliest. Saddles have transition-state theory's rates, and bonds that break without one a ceiling, from rejoining at every collision. The rates are for 10 Pa of the vapour in 100 Pa of N2, and are forward ones alone, so less is lost where the products rejoin. Surfaces, chains and routes of several steps aren't counted, and can be far faster. Against 5 measured rates of silanes' and aluminium alkyls' eliminations at high pressure, the rates were off by a mean factor of 18.1 in ωB97M-V, 19.8 in PBE0-D3(BJ) and 86.0 in r²SCAN-D4. As free-energy barriers, in ωB97M-V, 8 differences between them of over 0.2 eV (0.68 on average) were 29% off, and 100% had the right sign. So ωB97M-V missed our pass mark (tenfold, with differences under 50% off and 85% right in sign). No transition metal's rate was checked, nor the slowing at low pressure. These rates aren't in the simulation.", "Mo(C6H6)2": {"fastest_at_400_°C": "Mo(C6H6)2 → Mo(C6H6) + C6H6", "doubts": ["Some of these results are doubtful; see the notes after them."], "log10 of a ceiling on the calculated channels' forward rate per second at 200, 300 and 400 °C": {"ωB97M-V": [-17.1, -10.8, -6.5], "PBE0-D3(BJ)": [-18.5, -12.0, -7.5], "r²SCAN-D4": [-19.0, -12.4, -7.8], "ωB97M(2)": [-22.4, -15.2, -10.2], "CCSD(T)": [-21.3, -14.3, -9.4]}, "notes_on_the_results": {"doubts": ["ωB97M-V's energy of Mo(C6H6)2 → Mo(C6H6) + C6H6 is 38 kJ/mol below CCSD(T)'s 370 (both electronic), so the main value is unsure."]}}, "O3": {"fastest_at_400_°C": "O3 → O2 + O", "log10 of a ceiling on the calculated channels' forward rate per second at 200, 300 and 400 °C": {"ωB97M-V": [0.5, 1.8, 2.7], "PBE0-D3(BJ)": [0.5, 1.8, 2.7], "r²SCAN-D4": [-1.4, 0.2, 1.4], "ωB97M(2)": [0.3, 1.6, 2.5], "CCSD(T)": [-1.6, 0.1, 1.3]}}}}, "simulated_growth": {"about": "Simulated every 25 °C. Growth is the metal's atoms a nm² in the last cycle, and counts from 0.15. It's unlimited, as in chemical vapour deposition, if it's over 30 or if a dose of the precursor by itself still deposits over a quarter as much after 200 to 1,900 s of it, on the shared steps, which lack any traps or routes that this cycle's add. That deposit may then still be changing, by tenfold or more. What one reactant deposits otherwise is named at about that share, and etching is a net loss of the metal. Such rates assume an endless supply of gas. Self-limited growth needn't be saturated, since the cycle may clear the residues that stop a reactant by itself. A window is where growth is self-limited, the metal's share of the deposit is within 9 at.% of the film's, the precursor doesn't go on depositing with its residues, and no foreign solid is named. One is named only if it's favoured at the end of every dose (in unlimited growth, of the precursor's), among the elements and the incomplete set of compounds, nearly all binary, that were calculated. The face also has to hold over one atom a nm² of each of its foreign elements, even if only in whole ligands, so a solid may be favoured within a window too. Of several, the one that gains most for each of its atoms is named, though another may be more stable. All four functionals put every checked deposition from a halide, a carbonyl or RuO4 too far uphill, by about half of its enthalpy's mean size, so a lack of growth, or etching, may be false even where they agree.", "doubt": "With O2 or O3 alone, all 12 checked published processes of Co, Cu, Ni and W gave oxides, which can't grow in these cycles, so the growth of metallic Mo is probably false. The precursor's carbon has no sink in the model's main runs, so any that stays shuts the face, and limits the growth by assumption. A lack of deposition by the precursor alone, or a window's upper end, is therefore no sign that it's stable. In the other limit, if its carbon can also become graphite with no barrier, which may be too easy, the precursor alone first goes on depositing at 250 °C in rev-vdW-DF2. Only bare C atoms and chains become graphite, so any other fragments can jam the face, and delay that by over 100 K. MoO3 leaves as fast as its vapour pressure in the model allows at 625 to 650 °C in rev-vdW-DF2; 350 °C in RPBE. That rate is an upper bound, and the pressure can be several powers of ten off, so any etching, onset or end of growth there is unsure. Up to 400 °C the film is etched as MoO3 in only some functionals (350 °C in RPBE), so that may be their error. At 350 °C that gas's vapour pressure is about 1e-16 Pa in rev-vdW-DF2, 1e-20 Pa in r²SCAN+rVV10, 1e-17 Pa in optB88-vdW and 1e-5 Pa in RPBE. Near or below the simulated amounts of O*, DFT's layers rebuild the face or react, so their saturation is unsure, and a real face may go on reacting. Whether rev-vdW-DF2 has a window rests on which adsorbates are assumed to crowd each other.", "rev-vdW-DF2": {"outcomes": {"50 to 225 °C": "no growth of Mo, with solid MoO2 favoured", "250 to 275 °C": "self-limited growth, with solid MoO2 favoured", "300 to 650 °C": "self-limited growth"}, "°C": [100, 150, 200, 250, 300, 350, 400], "Mo in a cycle": [0, 0, 0, 1.5, 1.6, 1.6, 1.7], "Mo from the precursor alone, with no sink for its carbon": [0, 0, 0, 0, 0, 0, 0], "Mo from the precursor alone, if its residues can form solids, and its carbon graphite, with no barrier": [0, 0, 0.11, 0.17, 0.28, 0.41, 0.6], "C left in broken ligands by its first dose": [16, 17, 15, 14, 13, 12, 12], "at_225_°C_where_the_cycles_give_no_growth": {"left_on_each_nm2": {"O*": 24, "MoO(C6H6)*": 2.4, "Mo*": 0.28}}}, "r²SCAN+rVV10": {"outcomes": {"50 to 275 °C": "no growth of Mo, with solid MoO2 favoured", "300 to 325 °C": "self-limited growth, with solid MoO2 favoured", "350 to 650 °C": "self-limited growth"}, "°C": [100, 150, 200, 250, 300, 350, 400], "Mo in a cycle": [0, 0, 0, 0, 1.5, 1.6, 1.6], "Mo from the precursor alone, with no sink for its carbon": [0, 0, 0, 0, 0, 0, 0], "Mo from the precursor alone, if its residues can form solids, and its carbon graphite, with no barrier": [0.01, 0, 0.057, 0.096, 0.16, 0.23, 0.35], "C left in broken ligands by its first dose": [16, 14, 13, 13, 13, 12, 12], "at_275_°C_where_the_cycles_give_no_growth": {"left_on_each_nm2": {"O*": 18, "MoO(C6H6)*": 2.4, "MoO3*": 1.3, "MoO2*": 0.81}}}, "optB88-vdW": {"outcomes": {"50 to 250 °C": "no growth of Mo, with solid MoO2 favoured", "275 to 325 °C": "self-limited growth, with solid MoO2 favoured", "350 to 650 °C": "self-limited growth"}, "°C": [100, 150, 200, 250, 300, 350, 400], "Mo in a cycle": [0, 0, 0, 0, 1.6, 1.7, 1.8], "Mo from the precursor alone, with no sink for its carbon": [0, 0, 0, 0, 0, 0, 0], "Mo from the precursor alone, if its residues can form solids, and its carbon graphite, with no barrier": [0, 0, 0, 1.0, 1.2, 1.4, 1.6], "C left in broken ligands by its first dose": [14, 14, 14, 14, 14, 13, 13], "at_250_°C_where_the_cycles_give_no_growth": {"left_on_each_nm2": {"O*": 15, "MoO3*": 3.0, "MoO(C6H6)*": 2.4, "Mo*": 0.47}}}, "RPBE": {"outcomes": {"50 to 325 °C": "no growth of Mo, with solid Mo4O11 favoured", "350 °C": "etching, with solid Mo4O11 favoured", "375 to 500 °C": "no growth of Mo, with solid Mo4O11 favoured", "525 to 650 °C": "etching"}, "°C": [100, 150, 200, 250, 300, 350, 400], "Mo in a cycle": [0, 0, 0, 0, 0, -3.3, 0], "Mo from the precursor alone, with no sink for its carbon": [0, 0, 0, 0, 0, 0, 0], "Mo from the precursor alone, if its residues can form solids, and its carbon graphite, with no barrier": [0, 0, 0, 0, 0, 0, 0], "C left in broken ligands by its first dose": [0, 0, 0, 0, 0, 0, 0], "at_400_°C_where_the_cycles_give_no_growth": {"left_on_each_nm2": {"O*": 24, "Mo*": 1.9}}}, "rev-vdW-DF2, if every adsorbate crowds every other": {"50 to 75 °C": "no growth of Mo, with solid MoO2 favoured", "100 to 450 °C": "no growth of Mo, with solid C favoured", "475 to 525 °C": "no growth of Mo, with solid MoO2 favoured", "550 to 600 °C": "self-limited growth, with solid MoC favoured", "625 °C": "no growth of Mo, with solid MoO2 favoured", "650 °C": "etching, with solid MoO2 favoured"}}, "one_simulated_cycle": {"about": "Cycle 5 of rev-vdW-DF2's simulation at 350 °C, on each nm². Only the largest amounts are given.", "doses": [{"dose": "Mo(C6H6)2", "gases_given_off_less_taken_up": {"H2(g)": 9.5, "CO2(g)": 5.7, "Mo(C6H6)2(g)": -1.6, "CO(g)": 1.6, "C6H6(g)": 0.064}, "left_after_its_purge": {"C2*": 5.8, "MoO2*": 3.0, "O*": 1.4, "MoO3*": 1.1, "Mo*": 0.72}}, {"dose": "O3", "gases_given_off_less_taken_up": {"O2(g)": 23000000, "O3(g)": -15000000, "CO2(g)": 12}, "left_after_its_purge": {"O*": 12, "MoO3*": 3.2, "MoO2*": 0.96, "Mo*": 0.72}}]}, "simulated_window_up_to_400_°C": {"rev-vdW-DF2": "300 to 400 °C", "r²SCAN+rVV10": "350 to 400 °C", "optB88-vdW": "350 to 400 °C", "RPBE": "none", "agreement": "The functionals disagree on whether there is one.", "rev-vdW-DF2, if every adsorbate crowds every other": "none", "what the precursor's own deposition leaves of each window if its carbon can also become graphite with no barrier": {"rev-vdW-DF2": "300 to 325 °C", "r²SCAN+rVV10": "350 to 400 °C", "optB88-vdW": "none"}, "caveat": "Within rev-vdW-DF2's window, a long dose of the precursor by itself favours solid C. It might go on decomposing on that solid, which the model can't show, so a real window may end far lower.", "solids_within_a_cycle": "At 350 °C rev-vdW-DF2 favours solid C after Mo(C6H6)2, by 0.58 eV an atom; and MoO2 after O3, by 1.56 eV an atom. The model keeps such atoms on top, for another dose to remove, so a real film may be less pure, or that solid.", "self-limited growth, without the window's other conditions": {"rev-vdW-DF2": "250 to 400 °C", "r²SCAN+rVV10": "300 to 400 °C", "optB88-vdW": "275 to 400 °C", "RPBE": "none"}}}